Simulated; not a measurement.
{"formula": "Pb3In2Br8", "space_group": "C2/m", "property": "refractive index and optical absorption", "method": {"name": "r²SCAN+rVV10 by independent particles, moved to HSE06's gap, without excitons, local fields, phonons or spin–orbit coupling", "program": "dft", "known_error": "In our tests on 54 crystals with direct gaps over 1.2 eV, it missed the refractive index measured below the gap by 3% on average, while Abbe numbers were about a quarter too high, and absorption near the edge was often only half the measured."}, "notes": ["If p, d or f levels of Pb form a band edge, spin–orbit coupling mixes them, which can shrink the spread between polarisations.", "The onsets share the error of HSE06's gap. In our tests on ten halides of Tl or Pb, HSE06 without spin–orbit coupling missed the measured gap by 0.3 eV on average, either way.", "In our tests on five halides of Tl or Pb, HSE06's gap with the coupling was 0.4 to 1.0 eV narrower than the measured one.", "The remaining notes are on the crystal's structure and ground state.", "Without spin–orbit coupling, the gap in r²SCAN+rVV10 of a halide of Tl or Pb is typically about 10% too narrow.", "With spin–orbit coupling a gap in r²SCAN+rVV10 is usually too narrow, so it needn't be nearer the real one than the gap without."], "caution": "Some of these results are doubtful; see the notes after them.", "values": {"refractive_index_at_long_wavelengths": 2.17, "electronic_permittivity": 4.71, "refractive_index_at_589_nm": 2.31, "refractive_index_at_589_nm_by_polarisation": {"along b": 2.26, "at 35° from c": 2.29, "at 54° from a": 2.38}, "birefringence_at_long_wavelengths": 0.073, "birefringence_at_589_nm": 0.117, "abbe_number": 10, "onset_of_direct_absorption_at_1_per_μm_eV": 2.96, "onset_above_band_gap_eV": 0.12, "onset_of_direct_absorption_at_10_per_μm_eV": 3.53, "direct_absorption_at_589_nm_per_μm": 0, "efficiency_of_an_ideal_solar_cell_0.5_μm_thick_by_direct_absorption_percent": 4.8}, "structure": {"cell": {"a": 16.006, "b": 8.644, "c": 7.567, "beta": 108.3}, "sites": [["Pb", "2a", 0, 0, 0], ["Pb", "4h", 0, 0.2593, 0.5], ["In", "4i", 0.2647, 0, 0.8365], ["Br", "4i", 0.1152, 0, 0.4039], ["Br", "4i", 0.3812, 0, 0.5615], ["Br", "8j", 0.1126, 0.2462, 0.9048]], "relaxed_in": "r²SCAN+rVV10", "starting_structure": "a calculated one from the Open Quantum Materials Database"}, "ground_state": {"method": "r²SCAN+rVV10", "program": "dft", "energy_above_hull_meV_per_atom": 71, "magnetic_order": "none"}, "notes_on_the_results": {"notes": ["Every transition is moved up by 0.38 eV, which makes the least direct gap 2.92 eV, as in HSE06. The band gap in HSE06 is 2.84 eV, and without phonons nothing is absorbed between the two.", "The transition across r²SCAN+rVV10's least direct gap, at Γ, is allowed: its Kane energy 2|p|²/m is 1.37 eV, as a mean over polarisations.", "Some polarisation reaches 1 per μm at 2.92 eV, and at 3.19 eV all of them do, a spread of 0.26 eV. The first polarisation lies at 38° from a and the last along b, 90° apart.", "Up to 10 eV, the mean ε₂, smoothed by 0.1 eV, has peaks of 3.6 at 3.9 eV and 10 at 5.6 eV.", "Sunlight (AM1.5G) offers 2.8 mA/cm² above the band gap of 2.84 eV, of which a film 500 nm thick on a mirror, with no reflection at its front, absorbs 2.0 by direct transitions. With only the radiative loss of a perfect absorber with that gap, a film's efficiency would be 4.8%.", "Spin–orbit coupling, which is left out, narrows the least direct gap by 0.45 eV, and may move the onsets by as much. The Abbe number would be lower, with the edge so near to blue light. A solar cell's efficiency could be far from this one."]}, "run_times": {"this_property": ["HSE06 single point with band energies (13 atoms, 24 k-points, bands at 4 k-points): 38 s on 16 vCPUs (Intel Xeon).", "r²SCAN+rVV10 single point with independent-particle optics (13 atoms, 48 k-points, 24-point k-mesh for the optics, 146 bands, k·p interpolation between the k-points): 2.2 min on 4 vCPUs (Intel Xeon).", "r²SCAN+rVV10 single point with independent-particle optics (13 atoms, 48 k-points, 1 k-point for the optics, 33 empty bands): 72 s on 4 vCPUs (Intel Xeon).", "Together these used 24 vCPU-minutes."]}}